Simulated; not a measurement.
{"formula": "La4BiSb2", "space_group": "I-42d", "property": "Bader charges", "method": {"name": "r²SCAN+rVV10, with Bader's analysis of the density", "program": "our DFT code", "known_error": "In our tests on over 100 crystals, our DFT code's and VASP's mean charges of an element differed by 0.01 e in the median, and by about 0.3 e at most, in perchlorates, where our DFT code's match a calculation with all the electrons."}, "notes": ["A Bader charge is not an oxidation state: in a salt it's usually smaller, and in an alloy it also counts how the atoms share the space.", "Our own script averages the atoms' charges, and gives any maximum of the density on a bond between two like atoms of a non-metal or metalloid to those atoms.", "Electrons between the atoms, as in an electride, count as an atom's unless the density has a maximum there.", "The values leave out spin–orbit coupling."], "caution": "The crystal's structure or ground state is in some doubt; see the notes after the results.", "structure": {"cell": {"a": 9.748, "c": 9.721}, "sites": [["La", "16e", 0.0706, 0.1762, 0.308], ["Bi", "4a", 0, 0, 0], ["Sb", "8d", 0.3718, 0.25, 0.125]], "relaxed_in": "r²SCAN+rVV10", "starting_structure": "a calculated one from the Alexandria database"}, "values": {"mean_charges_e": {"La": 1.3, "Bi": -1.66, "Sb": -1.78}, "mean_basin_volumes_Å3": {"La": 26.0, "Bi": 43.2, "Sb": 41.9}}, "ground_state": {"method": "r²SCAN+rVV10", "program": "our DFT code", "energy_above_hull_meV_per_atom": 10, "magnetic_order": "ferromagnetic", "kind_of_order_is_decided_in_this_method": false}, "notes_on_the_results": {"notes": ["The remaining notes are on the crystal's structure and ground state.", "The magnetic order is undecided, since the lowest states are too close to rank with confidence. DFT often gives a metal weak moments that the real one lacks, so this one's may not be real."]}, "run_times": {"this_property": ["Our DFT code, r²SCAN+rVV10 single point with Bader charges (14 atoms, 192 k-points, spin-polarised): 1.9 min on 16 vCPUs (AMD EPYC)."]}}